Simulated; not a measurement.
{"formula": "Ca2Pt7GaSi3", "space_group": "I-4m2", "property": "relaxed structure and formation energy", "method": {"name": "r²SCAN", "program": "our DFT code", "known_error": "On alloys and other crystals with few anions or none in our tests, it missed measured formation enthalpies by 0.05 eV per atom and volumes by 1.5% on average. Its competing phases and elements may have used any of our builds. Put on one zero, their energies agreed within 0.13 meV per atom in nine of ten, but about one magnetic run in fifty ended in another state."}, "notes": ["A learned potential took the relaxation's first steps, and DFT finished it. No distortion of lower symmetry was looked for, except any that an order of spins or orbitals brings, so the crystal may be unstable against one.", "The values with spin–orbit coupling rest on a further run, with no atom moved. All the others leave it out. In our tests on six compounds, our DFT code and VASP differed by 0.01 eV per atom on average in the coupling's effect on the formation energy.", "The hull is built from a list of measured and predicted phases of these elements, in the same method. Most of those were relaxed by a learned potential and then loosely by DFT, which in a few left the potential's cell as it was.", "In our tests the cohesive energies of 22 transition metals missed by 0.4 eV per atom on average, and a compound carries its elements' errors in proportion.", "The states at the Fermi level are averaged over about 0.1 eV.", "A label such as Pt1 counts that element's sites, in the structure's order.", "The formation energy is relative to fcc Ca, fcc Pt, α-Ga and diamond Si.", "Our list of phases has no other structure of this formula, so none was compared."], "structure": {"cell": {"a": 4.021, "c": 27.582}, "sites": [["Ca", "4e", 0, 0, 0.3369], ["Pt", "2a", 0, 0, 0], ["Pt", "4e", 0, 0, 0.2059], ["Pt", "4f", 0, 0.5, 0.0721], ["Pt", "4f", 0, 0.5, 0.572], ["Ga", "2b", 0, 0, 0.5], ["Si", "2c", 0, 0.5, 0.25], ["Si", "4e", 0, 0, 0.1198]], "relaxed_in": "r²SCAN", "before_relaxation": {"source": "a calculated one, made by putting other elements into a structure from the Materials Project or the Crystallography Open Database and relaxing it with the learned potential PET-OMat", "space_group": "I-4m2", "cell": {"a": 4.066, "c": 27.631}, "sites": [["Ca", "4e", 0, 0, 0.3361], ["Pt", "2a", 0, 0, 0], ["Pt", "4e", 0, 0, 0.2063], ["Pt", "4f", 0, 0.5, 0.0724], ["Pt", "4f", 0, 0.5, 0.5732], ["Ga", "2b", 0, 0, 0.5], ["Si", "2c", 0, 0.5, 0.25], ["Si", "4e", 0, 0, 0.1201]]}}, "values": {"formation_energy_eV_per_atom": -0.909, "energy_above_hull_meV_per_atom": 63, "cohesive_energy_eV_per_atom": 5.58, "band_gap_eV": 0.0, "states_at_fermi_level_per_eV_per_atom": 0.23, "unenhanced_sommerfeld_coefficient_mJ_per_K2_per_mol_of_atoms": 0.54, "density_g_per_cm3": 11.91, "volume_Å3_per_atom": 17.15, "magnetic_order": "none", "formation_energy_with_spin_orbit_eV_per_atom": -0.877, "band_gap_with_spin_orbit_eV": 0.0, "states_at_fermi_level_with_spin_orbit_per_eV_per_atom": 0.24, "dimensions_of_bonding": 3, "is_polar": false, "nearest_neighbours_Å": {"Pt–Si": 2.35, "Pt–Ga": 2.83, "Pt–Pt": 2.83, "Ca–Pt": 3.08}, "neighbours": {"Ca": "9 Pt (8 at 3.08 to 3.22 and 1 at 3.61 Å) and 6 Si (4 at 3.08 and 2 at 3.13 Å)", "Pt1": "8 Pt at 2.83 Å and 4 Ga at 2.84 Å [cuboctahedron]", "Pt2": "3 Si (2 at 2.35 and 1 at 2.38 Å) and 5 Ca (4 at 3.08 and 1 at 3.61 Å)", "Pt3 and Pt4": "2 Si at 2.40 Å (113 to 114° apart), 6 Pt at 2.83 to 2.84 Å, 2 Ga at 2.83 Å and 2 Ca at 3.21 to 3.22 Å", "Ga": "12 Pt (8 at 2.83 and 4 at 2.84 Å) [cuboctahedron]", "Si1": "4 Pt at 2.35 Å and 4 Ca at 3.13 Å", "Si2": "5 Pt (1 at 2.38 and 4 at 2.40 Å) and 4 Ca at 3.08 Å"}, "lowest_mixture_of_other_formulas": [{"formula": "Ca3Pt23Si11", "space_group": "Fm-3m", "share_of_atoms": 0.455, "formation_energy_eV_per_atom": -0.909, "structure_is_by_analogy": true}, {"formula": "CaPt2Si", "space_group": "Cmcm", "share_of_atoms": 0.246, "formation_energy_eV_per_atom": -1.082, "structure_is_from": "our own calculations"}, {"formula": "CaPt2GaSi", "space_group": "P4/nmm", "share_of_atoms": 0.169, "formation_energy_eV_per_atom": -1.009, "structure_is_from": "OQMD"}, {"formula": "CaPt3Ga2", "space_group": "P6/mmm", "share_of_atoms": 0.129, "formation_energy_eV_per_atom": -0.938, "structure_is_from": "OQMD"}], "energy_above_that_mixture_meV_per_atom": 63}, "notes_on_the_results": {"notes": ["No lower state came from starting with parallel spins."]}, "run_times": {"relaxation_and_ground_state": ["The learned potential PET-MAD, first guess at the structure, which DFT may not use (13 atoms): 11 s on 4 vCPUs (AMD EPYC).", "Our DFT code, r²SCAN single point, 5 runs (13 atoms): from 13 s (144 k-points, light settings) to 35 s (400 k-points) on 4 vCPUs (AMD EPYC), summing to 1.9 min.", "Our DFT code, r²SCAN relaxation (13 atoms, 243 k-points, 5 steps): 13 s on 16 vCPUs (AMD EPYC).", "Our DFT code, r²SCAN single point with band energies (13 atoms, 200 k-points, bands at 106 k-points): 18 s on 16 vCPUs (AMD EPYC).", "Our DFT code, r²SCAN single point with density of states (13 atoms, 147 k-points, 1,176-point k-mesh for the density of states): 21 s on 16 vCPUs (AMD EPYC).", "Our DFT code, r²SCAN+SOC single point with density of states (13 atoms, 147 k-points, 1,176-point k-mesh for the density of states): 52 s on 16 vCPUs (AMD EPYC).", "Together these used 36 vCPU-minutes."]}}